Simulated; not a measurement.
{"formula": "Al", "space_group": "Fm-3m", "property": "dilute substitutional solute", "of": {"solute": "Sb"}, "method": {"name": "r²SCAN supercell, relaxed in a fixed cell and corrected for its strain", "program": "dft", "known_error": "In pure non-magnetic metals, plain r²SCAN missed 22 measured heats of solution by 0.13 eV on average and up to 0.5, 32 changes of volume by 0.6 Å³ and up to 3.8, with transition metals' the worst, and 18 bindings with a vacancy by 0.07 eV and up to 0.2, and all three heats at saturation were 0.3 to 0.7 eV too high."}, "notes": ["One atom of Sb took the place of one of Al in a supercell of 48 atoms that repeats every 9.8 Å, and the atoms were relaxed in the fixed cell.", "No site between the atoms was calculated. Each relaxation kept its starting symmetry, so a lower form with less would have been missed. Zero-point motion and the entropy of vibrations are left out."], "caution": "Some of these results are doubtful; see the notes after them.", "structure": {"cell": {"a": 3.993}, "sites": [["Al", "4a", 0, 0, 0]], "relaxed_in": "r²SCAN", "starting_structure": "a measured one from the Crystallography Open Database"}, "values": {"replaces": "Al", "heat_of_solution_from_its_element_eV": 1.33, "heat_of_solution_at_saturation_eV": 1.87, "change_of_volume_Å3_per_solute_atom": 12.1, "strongest_binding_with_a_neighbouring_vacancy_eV": 0.37}, "ground_state": {"method": "r²SCAN", "program": "dft", "energy_above_hull_meV_per_atom": 0, "magnetic_order": "none"}, "notes_on_the_results": {"notes": ["Its heat of solution is 1.33 eV, counted from rhombohedral Sb (space group R-3m). At saturation the heat is 1.87 eV, with a chemical potential, counted from the element at 0 K, of −0.54 eV for Sb, in equilibrium with solid AlSb from the Materials Project. The higher that is, the less dissolves.", "Relaxing moves the nearest atoms: 12 Al by 0.08 Å outwards on average. By the cell's stress and the host's bulk modulus, each atom of Sb would swell the crystal by 12.1 Å³, or 76% of a mean atom's volume. For the fixed cell's strain, 0.04 eV has been taken off its energy there. For so large a misfit, larger cells changed the heats by up to 0.2 eV in our tests. No moment was put on the solute.", "Its binding energy with a vacancy of Al at 2.82 Å is 0.37 eV, so they attract. There the Sb moves 0.26 Å towards the empty site. That is counted from the solute and the vacancy in cells of their own, with every cell corrected for its strain.", "The remaining notes are on the crystal's structure and ground state.", "Learned potentials relaxed some other structures of this formula and put them higher, and DFT didn't calculate them, so one may still be lower."]}, "run_times": {"this_property": ["Choice of a supercell: 5 s on 16 vCPUs (Intel Xeon).", "r²SCAN single point, 3 runs (1 atom, 10,080 k-points): 21 to 46 s each on 4 vCPUs (Intel Xeon), summing to 1.8 min.", "r²SCAN single point, 3 runs (210 k-points): from 42 s (48 atoms) to 70 s (47 atoms) on 16 vCPUs, summing to 3.0 min.", "r²SCAN relaxation in a fixed cell, 6 runs (3×3×3 k-mesh): from 10 s (48 atoms, 5 steps) to 26 s (47 atoms, 4 steps) on 16 vCPUs, summing to 96 s.", "Together these used 82 vCPU-minutes.", "Its runs, timed or not, include those on the perfect crystal, but not any shared ones behind its elements' energies and its competing phases."]}}